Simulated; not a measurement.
{"material": "amorphous Si₆₅Ca₁₉B₁₆ oxynitride with 38% N", "nominal_atomic_percent": {"B": 6.52, "Ca": 7.74, "N": 22.51, "O": 36.73, "Si": 26.49}, "how_its_cells_were_made": "The learned potential PET-MAD-S 1.6 cooled 6 melts of about 100 atoms (starting temperature 3900 to 4400 K) at 110 to 120 K/ps, with its pressure corrected to DFT's, to 45% of their starting temperature, and then to 300 K in a few ps. VASP, in r²SCAN+rVV10 without spin, then relaxed each glass's atoms and volume at 0 K. Springs kept the hot anions from pairing. So fast a quench leaves more disorder than a real glass has, and the composition may really crystallise or unmix.", "cell": "Number 2 of 6. One cell's values scatter about the glass's.", "atoms_in_the_cell": {"B": 7, "Ca": 7, "N": 23, "O": 37, "Si": 27}, "structure": {"method": "A learned potential's quench, last relaxed in r²SCAN+rVV10 by our DFT code.", "cubic_cell_side_angstrom": 10.914, "positions_angstrom": {"B": [[3.88, 3.39, 4.4], [0.06, 6.3, 7.05], [0.05, 6.82, 0.96], [8.28, 9.17, 9.32], [2.38, 7.42, 5.23], [6.8, 9.94, 0.31], [10.9, 4.87, 2.32]], "Ca": [[0.89, 0.92, 8.93], [1.12, 10.27, 2.72], [3.87, 9.69, 5.63], [9.42, 6.4, 9.68], [4.85, 1.14, 1.55], [10.13, 2.33, 3.32], [6.9, 5.03, 7.24]], "N": [[0.82, 5.9, 1.81], [0.84, 3.26, 7.98], [8.87, 0.86, 1.17], [10.59, 7.66, 6.69], [0.62, 2.23, 10.88], [7.16, 9.12, 8.41], [5.47, 3.78, 10.07], [8.52, 9.39, 5.75], [10.28, 0.24, 4.37], [0.33, 10.68, 6.92], [2.14, 0.48, 4.87], [8.1, 9.65, 10.67], [2.84, 4.67, 9.42], [1.45, 1.82, 2.61], [0.41, 7.46, 10.74], [9.31, 9.5, 2.25], [1.39, 9.06, 8.67], [10.62, 5.23, 6.14], [3.74, 7.22, 5.07], [0.09, 10.26, 10.83], [3.34, 2.73, 0.7], [1.38, 6.75, 4.37], [9.51, 7.16, 4.15]], "O": [[5.65, 9.89, 10.5], [3.38, 5.68, 2.85], [5.85, 9.32, 6.15], [0.68, 6.04, 8.23], [4.16, 2.17, 3.69], [7.44, 5.58, 9.39], [3.16, 8.63, 10.66], [10.21, 3.95, 1.59], [9.58, 6.87, 1.4], [3.49, 10.3, 1.83], [10.65, 4.67, 3.65], [8.79, 1.22, 9.05], [8.85, 3.17, 10.62], [6.87, 2.75, 8.03], [4.82, 5.27, 7.47], [4.91, 7.94, 1.62], [0.01, 4.72, 10.11], [4.17, 9.51, 8.4], [7.39, 7.81, 2.39], [6.67, 10.39, 1.64], [7.83, 7.21, 6.5], [3.13, 7.14, 8.33], [4.71, 4.41, 4.68], [7.74, 0.42, 3.86], [6.65, 1.6, 10.6], [5.9, 0.61, 8.43], [4.08, 2.07, 9.14], [6.45, 5.78, 0.98], [9.14, 3.3, 7.19], [2.54, 3.34, 4.72], [1.98, 8.55, 6.03], [8.28, 1.03, 6.36], [5.82, 6.29, 3.53], [0.1, 2.36, 5.57], [9.57, 8.69, 9.04], [2.33, 8.09, 2.2], [4.95, 6.36, 9.91]], "Si": [[3.8, 3.4, 10.12], [0.56, 0.65, 5.52], [3.56, 8.78, 1.3], [2.99, 8.55, 9.06], [3.98, 5.81, 8.69], [8.27, 1.66, 10.61], [2.04, 6.58, 2.79], [1.82, 2.3, 1.07], [8.09, 10.76, 2.41], [10.74, 3.52, 6.71], [2.48, 1.84, 3.97], [8.8, 0.03, 5.15], [0.76, 9.06, 7.05], [6.14, 5.33, 10.33], [9.18, 7.85, 5.69], [5.76, 2.16, 9.18], [0.2, 8.85, 9.91], [9.54, 10.2, 0.64], [8.27, 1.98, 7.66], [7.2, 8.8, 6.71], [10.79, 6.01, 4.61], [5.69, 10.0, 8.84], [10.42, 3.43, 0.04], [1.21, 4.59, 8.91], [8.98, 7.8, 2.6], [6.09, 6.92, 2.07], [4.37, 5.96, 4.17]]}}, "density": {"method": "The volume that VASP's r²SCAN+rVV10 gave after the learned potential's quench.", "known_error": "It was 4% from the measured density (root mean square) in 45 oxide glasses and dense films.", "g_per_cm3": 2.59}, "thermal_conductivity": {"method": "Calculated by the harmonic theory of Allen and Feldman, in r²SCAN+rVV10 without spin, by our plane-wave PAW DFT code. That relaxed the cell's atoms again at its volume, to 0.003 eV/Å, and found its force constants by perturbation theory, at 500 eV and Γ. They were interpolated to 4×4×4 wavevectors, with the long-ranged forces of the Born charges. A mode's diffusivity sums its couplings to the others by the heat flux, and we gave that sum's delta function a Gaussian's standard deviation of 1.6 meV, which is four spacings of the lower half of the modes. The modes have Bose–Einstein statistics, and the structure is frozen at every temperature. Anharmonicity, the long free paths of sound waves, any electrons' heat and a film's interfaces are left out.", "known_error": "It usually reads low, and it failed its check on films. For about 55 bulk oxide glasses at room temperature, it gave a median 0.8 of the measured value, and 0.65 to 1.1 for eight in ten. About a quarter of those were measured as diffusivities, which we multiplied by our own heat capacities. For 19 oxide and nitride films the median was 0.8 too, but that range was 0.5 to 1.6, and it predicted the changes between one laboratory's films no better than assuming none. In–Zn and In–Ga–Zn oxides read 0.45 to 0.75, and no oxide of Hf or Zr could be checked. Other temperatures are nearly unchecked, and the cold values can be much lower still, as Si₃N₄'s was at 100 K.", "at_300_k_w_per_m_k": 0.858, "along_x_y_and_z_at_300_k_w_per_m_k": [0.846, 0.856, 0.871], "by_temperature_w_per_m_k": {"100 K": 0.39, "150 K": 0.567, "200 K": 0.695, "250 K": 0.788, "300 K": 0.858, "400 K": 0.953, "500 K": 1.01, "600 K": 1.05}}, "dielectric_response": {"method": "Perturbation theory in r²SCAN+rVV10 by our DFT code, on a shifted 2×2×2 mesh, with the ions' part from the harmonic modes at Γ. One soft mode can dominate that part in a cell.", "known_error": "These weren't themselves checked against measurements. In 356 oxide cells both constants were a median 2% above those of a method in VASP, whose static constant erred by about 25% against measured oxides. That one was 1.6 to 1.8 times too high for five of nine films with much La or Zr, and only 0.4 to 0.6 of the four highest measured constants, those of Nb₂O₅, SrTa₂O₆, LaLuO₃ and a bismuth borate.", "electronic_dielectric_constant": 2.91, "static_dielectric_constant": 7.57, "mean_born_charges_e": {"B": 1.98, "Ca": 2.4, "N": -2.12, "O": -1.8, "Si": 3.14}}, "run_times": ["r²SCAN+rVV10 relaxation, perturbation theory with a field and Allen–Feldman sums in our DFT code (101 atoms): 393 s on 16 vCPUs (AMD EPYC)."]}